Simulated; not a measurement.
{"material": "amorphous SiO₂/largely crystalline HfO₂ with an oxide layer of 75% Be and 25% Th", "family": "dipole layers between amorphous silica and largely crystalline hafnia", "design": {"dopant": "Be", "codopant": "Th", "share": 25}, "added_cations_1e14_per_cm2": {"Be": 5.44, "Th": 1.81}, "method": "Learned potentials made this structure. NEP89 quenched the two films, and PET-MAD relaxed them, and then, with every mass set to 25 u, melted the middle of the stack at 5000 K, held it at 3200 K for 4.5 ps, cooled it to 1400 K in 9 ps and then to 100 K, and relaxed it. r²SCAN at 500 eV (PAW, Γ point, dipole correction) then relaxed it for up to 12 steps, towards 0.12 eV/Å. Atoms tagged 0 stayed where the potentials put them, and those tagged 2 moved as one body. The undoped stacks' and crystalline oxides' values were calculated beforehand in the DFT code, with the same PAW files. A threshold shift is the vacuum step of a blank, which is the same stack with a layer of HfO₂, less this stack's.", "check_against_measurements": "This method missed its check: for six elements, differences between mean shifts were 0.32 V off, where 0.25 was allowed and predicting no change gives 0.44. That supports a large change's direction, and not its size. The other quantities are unchecked. No measured shift was compared for Be. No measured shift was compared for Th.", "limits": "There is no silicon channel, gate metal or fixed charge, and the layer was put at the interface by hand. The potentials have no explicit long-range electrostatics. PET-MAD's energies favour large dipoles more than r²SCAN's do, so it probably exaggerates differences between layers. The slab's free faces can set its gap. The melt's height is fixed by an assumed volume for each oxide, which the added thickness mostly repeats.", "note": "This is one small glass. Its step scatters from glass to glass by 0.6 to 1.2 V, depending on the layer, so only the mean of many is a prediction. A state's shares are as the DFT code divides it among the atoms, and another division would give other shares.", "zero_of_the_shifts": "The blank only adds HfO₂ to HfO₂, which should shift nothing, yet its vacuum step lies 0.26 ± 0.05 V from that of the stack with no layer, for an unknown cause. So the zero of these shifts is unsure by about that much, and those from the blank were mostly more negative than the measured ones. This layer's mean shift is negative from the blank and positive from the stack with no layer, so the calculation doesn't show which way it moves a threshold.", "threshold_shift_of_all_cells_V": {"mean": -0.109, "standard_error": 0.065, "cells": 127, "mean_from_the_stack_with_no_layer": 0.157}, "r2SCAN": {"vacuum_step_hafnia_less_silica_eV": -1.064, "slab_gap_eV": 4.389, "highest_filled_state_shares": {"Si": 0.0, "O": 0.94, "Hf": 0.03, "Be": 0.02, "Th": 0.01}, "lowest_empty_state_shares": {"Si": 0.0, "O": 0.38, "Hf": 0.62, "Be": 0.0, "Th": 0.0}, "threshold_shift_V": -0.552, "largest_force_left_eV_per_angstrom": 0.544, "dopants": {"Be": {"effective_coordination_number": 3.03, "oxygen_bond_angstrom": 1.575, "share_of_its_oxygens_on_Si": 0.38, "share_of_its_oxygens_on_Hf": 0.62}, "Th": {"effective_coordination_number": 5.71, "oxygen_bond_angstrom": 2.359, "share_of_its_oxygens_on_Si": 0.45, "share_of_its_oxygens_on_Hf": 0.55}}, "Si_O_Si_bridges": 44, "oxygens_on_one_Si": 8, "O_O_bonds": 0}, "structure_from_the_learned_potentials": {"cell_angstrom": [10.5, 10.5, 28.0], "elements": "Si O Si O O O O O O Si O O O O Si Si O Si O Si O O O O Si O Si Si O O Si O O Si Si Si O O O Si O Si O O O Si Si Si Si O O O O O O O O O O O Si Si O O Si O O Si O O O O Hf O O O O O O O O O O O Hf Hf Hf O Hf O O O O O Hf Hf O O Hf O Hf O O O Hf O O O O Hf Hf O O Hf O O O O Hf Hf O O Hf Hf O O Hf O O Hf O O O Hf Hf O O O Hf O Hf O Hf O Be Th O Be O O O Be Th Be O O Be Be O O O O", "tags": "111010101100101011100001100001100000100110101101111001101110001000011100111121222112111212221112212122221211222122212111211211122111122112212222111111111111111111", "positions_angstrom": [[6.326, 9.666, 10.915], [0.039, 0.921, 10.324], [2.871, 8.544, 11.709], [9.895, 1.526, 6.162], [6.243, 2.589, 12.256], [2.95, 8.216, 5.44], [2.623, 9.929, 12.443], [3.954, 6.67, 8.865], [9.979, 3.417, 14.487], [10.003, 0.753, 11.864], [7.539, 0.433, 5.394], [5.524, 9.154, 5.365], [1.621, 7.396, 11.547], [8.316, 4.594, 7.806], [9.164, 8.342, 12.776], [4.426, 3.384, 8.688], [3.378, 4.613, 11.72], [7.255, 4.392, 9.001], [1.987, 2.604, 10.359], [0.412, 2.685, 6.705], [1.203, 8.597, 7.351], [1.874, 0.763, 8.33], [1.94, 2.366, 6.289], [7.473, 5.638, 10.051], [8.469, 5.816, 11.314], [10.326, 4.081, 6.14], [7.068, 9.426, 5.835], [8.041, 10.284, 8.435], [0.317, 2.795, 8.334], [5.668, 8.481, 9.992], [2.553, 3.238, 11.724], [9.375, 7.399, 7.386], [2.1, 6.208, 6.934], [9.219, 7.242, 5.768], [4.06, 9.236, 6.095], [2.875, 1.327, 7.14], [8.694, 1.756, 11.994], [3.12, 4.274, 8.36], [8.546, 5.795, 5.443], [7.715, 2.948, 11.629], [6.624, 9.402, 12.457], [1.636, 7.568, 6.162], [8.229, 7.279, 11.912], [5.764, 4.244, 8.335], [7.599, 3.152, 10.028], [5.013, 1.924, 11.411], [8.265, 1.59, 6.271], [4.305, 8.242, 9.131], [0.626, 6.792, 10.426], [4.672, 2.887, 10.191], [7.606, 10.151, 9.982], [0.289, 7.352, 5.235], [3.415, 0.221, 6.096], [10.054, 5.73, 11.018], [3.168, 8.836, 10.125], [9.588, 9.929, 8.099], [8.246, 4.421, 12.327], [5.275, 0.438, 10.914], [9.548, 9.706, 12.018], [7.849, 1.303, 7.849], [10.303, 8.498, 8.149], [2.657, 5.803, 8.409], [1.435, 5.875, 9.414], [7.112, 9.356, 7.467], [8.732, 4.411, 6.262], [4.313, 8.902, 7.646], [8.168, 8.371, 5.234], [1.035, 1.744, 9.36], [0.489, 1.264, 13.002], [10.424, 8.032, 9.684], [4.19, 2.051, 7.785], [7.878, 3.098, 5.769], [0.431, 9.752, 17.289], [2.248, 3.225, 15.45], [9.613, 5.933, 17.046], [9.082, 8.476, 16.768], [0.617, 4.247, 22.765], [4.168, 2.834, 17.732], [4.119, 4.247, 22.765], [0.618, 9.496, 22.766], [9.37, 1.838, 20.756], [4.149, 0.723, 19.203], [1.433, 3.64, 12.804], [7.619, 9.495, 22.765], [7.398, 9.702, 17.311], [7.756, 4.686, 16.99], [5.932, 7.074, 18.613], [4.12, 9.495, 22.765], [2.335, 5.242, 18.673], [5.869, 9.813, 20.946], [5.867, 1.84, 20.756], [9.37, 9.812, 20.945], [4.225, 5.874, 19.112], [6.506, 3.52, 15.925], [9.745, 7.131, 15.278], [2.368, 8.345, 22.336], [4.115, 7.055, 22.703], [2.18, 5.897, 16.888], [9.37, 3.096, 22.338], [8.368, 8.559, 14.177], [4.119, 5.68, 21.235], [7.621, 4.246, 22.766], [7.621, 7.054, 22.706], [4.12, 1.806, 22.713], [9.426, 7.21, 18.622], [2.368, 4.564, 20.947], [0.553, 5.866, 19.205], [9.184, 0.456, 17.101], [9.37, 4.56, 20.943], [5.869, 3.095, 22.339], [9.37, 8.344, 22.337], [7.511, 0.589, 19.012], [0.619, 7.054, 22.71], [4.12, 0.433, 21.24], [2.363, 7.091, 20.752], [1.051, 8.229, 16.043], [0.62, 1.805, 22.711], [5.799, 0.756, 16.92], [4.457, 9.702, 16.114], [0.666, 4.186, 16.141], [2.371, 1.843, 20.758], [1.619, 3.468, 18.116], [9.147, 1.915, 18.506], [2.369, 3.097, 22.34], [7.394, 3.135, 18.468], [10.407, 7.525, 13.37], [2.492, 1.615, 18.487], [5.87, 4.563, 20.948], [5.87, 7.088, 20.754], [5.793, 1.879, 18.587], [7.636, 5.813, 18.925], [5.406, 8.834, 17.779], [9.514, 3.358, 17.161], [7.62, 0.43, 21.238], [0.618, 5.682, 21.236], [0.554, 0.926, 18.914], [0.331, 8.632, 18.807], [7.619, 1.804, 22.708], [0.62, 0.433, 21.239], [4.274, 5.248, 14.851], [7.621, 5.68, 21.236], [9.372, 7.088, 20.754], [5.869, 8.345, 22.336], [2.37, 9.816, 20.948], [6.931, 9.128, 13.952], [4.495, 2.948, 15.446], [3.963, 0.589, 14.645], [3.232, 0.504, 13.28], [3.769, 7.716, 15.853], [3.794, 7.592, 12.628], [8.403, 5.507, 14.949], [4.776, 6.366, 15.826], [2.601, 5.876, 13.412], [2.288, 7.328, 16.276], [2.401, 0.1, 17.115], [6.016, 6.138, 16.809], [0.453, 2.693, 13.535], [8.911, 4.409, 14.045], [7.641, 8.332, 18.777], [0.778, 5.728, 14.847], [3.627, 2.009, 12.365], [6.28, 9.312, 15.352]]}, "structure_after_r2SCAN": {"cell_angstrom": [10.5, 10.5, 28.0], "elements": "Si O Si O O O O O O Si O O O O Si Si O Si O Si O O O O Si O Si Si O O Si O O Si Si Si O O O Si O Si O O O Si Si Si Si O O O O O O O O O O O Si Si O O Si O O Si O O O O Hf O O O O O O O O O O O Hf Hf Hf O Hf O O O O O Hf Hf O O Hf O Hf O O O Hf O O O O Hf Hf O O Hf O O O O Hf Hf O O Hf Hf O O Hf O O Hf O O O Hf Hf O O O Hf O Hf O Hf O Be Th O Be O O O Be Th Be O O Be Be O O O O", "tags": "111010101100101011100001100001100000100110101101111001101110001000011100111121222112111212221112212122221211222122212111211211122111122112212222111111111111111111", "positions_angstrom": [[6.187, 9.764, 10.846], [0.087, 0.902, 10.372], [2.599, 8.555, 11.64], [9.895, 1.526, 6.162], [6.288, 2.485, 12.189], [2.95, 8.216, 5.44], [2.024, 9.92, 12.157], [3.954, 6.67, 8.865], [9.545, 3.233, 14.34], [10.046, 0.757, 11.906], [7.539, 0.433, 5.394], [5.524, 9.154, 5.365], [1.407, 7.363, 11.479], [8.316, 4.594, 7.806], [8.965, 8.369, 12.748], [4.426, 3.384, 8.688], [3.018, 4.879, 11.633], [7.244, 4.376, 8.976], [1.963, 2.624, 10.384], [0.412, 2.685, 6.705], [1.203, 8.597, 7.351], [1.874, 0.763, 8.33], [1.94, 2.366, 6.289], [7.367, 5.649, 9.984], [8.351, 5.825, 11.242], [10.326, 4.081, 6.14], [7.068, 9.426, 5.835], [8.041, 10.284, 8.435], [0.317, 2.795, 8.334], [5.589, 8.537, 9.963], [2.458, 3.384, 11.731], [9.375, 7.399, 7.386], [2.1, 6.208, 6.934], [9.219, 7.242, 5.768], [4.06, 9.236, 6.095], [2.875, 1.327, 7.14], [8.832, 1.858, 11.991], [3.12, 4.274, 8.36], [8.546, 5.795, 5.443], [7.727, 2.914, 11.562], [6.439, 9.459, 12.378], [1.636, 7.568, 6.162], [8.14, 7.326, 11.755], [5.764, 4.244, 8.335], [7.628, 3.13, 9.97], [4.928, 1.992, 11.43], [8.265, 1.59, 6.271], [4.242, 8.245, 9.125], [0.491, 6.727, 10.33], [4.649, 3.004, 10.221], [7.522, 10.213, 9.966], [0.289, 7.352, 5.235], [3.415, 0.221, 6.096], [9.934, 5.668, 10.934], [3.055, 8.778, 10.09], [9.588, 9.929, 8.099], [8.109, 4.441, 12.232], [5.098, 0.51, 10.843], [9.416, 9.782, 12.126], [7.849, 1.303, 7.849], [10.303, 8.498, 8.149], [2.657, 5.803, 8.409], [1.362, 5.879, 9.328], [7.112, 9.356, 7.467], [8.732, 4.411, 6.262], [4.313, 8.902, 7.646], [8.168, 8.371, 5.234], [1.042, 1.75, 9.374], [0.573, 1.171, 13.148], [10.316, 8.021, 9.672], [4.19, 2.051, 7.785], [7.878, 3.098, 5.769], [-0.351, 9.576, 17.215], [1.369, 2.816, 15.342], [8.909, 5.733, 16.928], [8.338, 8.259, 16.667], [-0.199, 4.075, 22.617], [3.377, 2.622, 17.538], [3.302, 4.075, 22.617], [-0.198, 9.324, 22.618], [8.554, 1.666, 20.608], [3.348, 0.539, 19.051], [1.308, 3.604, 12.85], [6.802, 9.323, 22.617], [6.652, 9.493, 17.178], [6.967, 4.464, 16.811], [5.16, 6.879, 18.467], [3.303, 9.324, 22.617], [1.555, 5.048, 18.579], [5.053, 9.641, 20.798], [5.051, 1.668, 20.608], [8.553, 9.641, 20.797], [3.442, 5.698, 18.965], [5.733, 3.327, 15.751], [9.142, 6.943, 15.2], [1.552, 8.173, 22.188], [3.299, 6.884, 22.555], [1.465, 5.688, 16.792], [8.553, 2.924, 22.19], [7.992, 8.436, 14.072], [3.303, 5.509, 21.087], [6.804, 4.074, 22.618], [6.805, 6.882, 22.558], [3.304, 1.634, 22.565], [8.646, 7.018, 18.49], [1.552, 4.393, 20.799], [-0.236, 5.682, 19.062], [8.381, 0.265, 16.962], [8.553, 4.388, 20.795], [5.053, 2.924, 22.191], [8.553, 8.173, 22.189], [6.69, 0.404, 18.854], [-0.198, 6.882, 22.562], [3.304, 0.262, 21.092], [1.547, 6.919, 20.604], [0.351, 8.013, 16.063], [-0.197, 1.633, 22.563], [4.982, 0.527, 16.723], [3.827, 9.461, 15.818], [-0.095, 4.004, 16.083], [1.554, 1.671, 20.61], [0.832, 3.29, 17.987], [8.332, 1.724, 18.355], [1.552, 2.926, 22.192], [6.577, 2.934, 18.282], [10.167, 7.532, 13.395], [1.697, 1.417, 18.315], [5.054, 4.391, 20.8], [5.053, 6.917, 20.606], [4.976, 1.661, 18.417], [6.852, 5.622, 18.778], [4.648, 8.601, 17.544], [8.723, 3.159, 17.005], [6.804, 0.259, 21.09], [-0.198, 5.511, 21.088], [-0.264, 0.758, 18.776], [-0.491, 8.471, 18.74], [6.803, 1.632, 22.56], [-0.196, 0.261, 21.091], [3.53, 4.989, 14.783], [6.805, 5.508, 21.088], [8.556, 6.916, 20.606], [5.052, 8.174, 22.188], [1.554, 9.645, 20.8], [6.554, 9.019, 13.834], [3.711, 2.709, 15.238], [3.03, 0.357, 14.546], [1.996, 0.33, 13.358], [3.034, 7.444, 15.658], [3.435, 7.754, 12.75], [7.828, 5.29, 14.794], [4.048, 6.116, 15.716], [2.009, 6.0, 13.378], [1.584, 7.125, 16.232], [1.56, -0.085, 17.01], [5.291, 5.939, 16.658], [0.474, 2.67, 13.846], [8.542, 4.291, 13.903], [6.843, 8.143, 18.646], [0.12, 5.539, 14.747], [3.628, 2.306, 12.415], [5.692, 9.13, 15.137]]}, "run_times": ["melt and quench of 2 cells with the learned potential PET-MAD, 64 runs (162 atoms): 2,350 to 7,315 s each on 4 vCPUs (AMD EPYC, Intel Xeon).", "r²SCAN relaxation, 128 runs (162 atoms): 141 to 1,270 s each on 16 vCPUs (AMD EPYC, Intel Xeon).", "HSE06 single point, 4 runs (162 atoms): 645 to 1,052 s each on 16 vCPUs (AMD EPYC, Intel Xeon)."]}